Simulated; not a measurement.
{"formula": "Pb4O2(SO4)(OH)2", "space_group": "P-1", "property": "electronic permittivity and Born charges", "method": {"name": "HSE06 perturbation theory, with the ions held, on the structure from r²SCAN+rVV10", "program": "dft", "known_error": "In our tests of HSE06 on 19 crystals without moments, the electronic permittivity was typically 2% from the measured one, and at worst 35% too low, but no tested crystal was molecular or hydrogen-bonded."}, "notes": ["The indices and the reflectance, at normal incidence, hold well below the gap and above the vibrations, and the polarisability is by Clausius and Mossotti's relation. A single permittivity is a mean over directions, and the single index and the reflectance follow from the mean electronic permittivity. The principal indices are listed lowest first, and the birefringence is their spread.", "Tensors have x along a and y in the plane of a and b, and a Born tensor is that of the atom at its site's listed position, with a row for each direction of the field. An element's sites are numbered in the structure's order.", "The structure's stability wasn't tested in HSE06.", "The values leave out spin–orbit coupling.", "The remaining notes are on the crystal's structure and ground state.", "The gap in r²SCAN+rVV10 is typically 20 to 30% too narrow, by our tests."], "values": {"electronic_permittivity": 3.89, "refractive_index": 1.97, "principal_refractive_indices": [1.904, 1.981, 2.026], "birefringence": 0.122, "reflectance_below_the_gap": 0.107, "electronic_polarisability_Å3_per_formula_unit": 26.6, "electronic_permittivity_tensor": [[3.91, 0.01, -0.06], [0.01, 4.11, 0], [-0.06, 0, 3.64]], "born_charges_e": [{"site": "Pb1", "mean": 3.0, "tensor": [[2.34, 0.16, 0.02], [0.16, 3.09, 0.01], [0.06, -0.04, 3.56]]}, {"site": "Pb2", "mean": 2.86, "tensor": [[2.39, 0.19, -0.15], [0.17, 3.25, 0.01], [-0.15, 0, 2.94]]}, {"site": "Pb3", "mean": 2.94, "tensor": [[2.93, -0.21, -0.08], [-0.08, 3.5, -0.1], [-0.18, -0.17, 2.4]]}, {"site": "Pb4", "mean": 2.73, "tensor": [[2.92, 0.14, -0.04], [0.06, 3.13, 0.05], [-0.3, 0.12, 2.14]]}, {"site": "H1", "mean": 0.33, "tensor": [[0.35, 0.02, -0.05], [-0.01, 0.31, -0.02], [-0.06, -0.01, 0.32]]}, {"site": "H2", "mean": 0.47, "tensor": [[0.62, -0.11, -0.07], [-0.19, 0.48, 0.2], [-0.07, 0.13, 0.31]]}, {"site": "S", "mean": 3.98, "tensor": [[4.39, 0.11, -0.03], [-0.09, 3.17, -0.27], [0.28, 0.25, 4.37]]}, {"site": "O1", "mean": -1.74, "tensor": [[-1.51, -0.04, 0.46], [-0.04, -2.46, -0.22], [0.36, -0.18, -1.24]]}, {"site": "O2", "mean": -2.59, "tensor": [[-2.65, -0.08, -0.02], [0, -2.58, 0.37], [0.09, 0.14, -2.54]]}, {"site": "O3", "mean": -2.06, "tensor": [[-2.46, 0.31, -0.53], [0.27, -1.76, 0.38], [-0.68, 0.31, -1.97]]}, {"site": "O4", "mean": -2.55, "tensor": [[-2.38, 0.05, -0.07], [-0.04, -2.78, -0.23], [0.13, -0.04, -2.49]]}, {"site": "O5", "mean": -1.82, "tensor": [[-1.09, -0.07, 0.03], [-0.06, -1.53, -0.44], [-0.02, -0.73, -2.84]]}, {"site": "O6", "mean": -1.77, "tensor": [[-1.48, -0.09, 0.05], [-0.03, -2.21, 0.24], [-0.06, 0.2, -1.63]]}, {"site": "O7", "mean": -1.79, "tensor": [[-1.57, -0.09, -0.19], [0.1, -2.24, -0.1], [-0.1, -0.07, -1.56]]}, {"site": "O8", "mean": -1.98, "tensor": [[-2.79, -0.29, 0.67], [-0.21, -1.37, 0.11], [0.69, 0.08, -1.76]]}]}, "measured": ["Measured: refractive index 2.1 (powder)."], "structure": {"cell": {"a": 6.315, "b": 7.399, "c": 10.263, "alpha": 74.94, "beta": 79.34, "gamma": 87.71}, "sites": [["Pb", "2i", 0.1775, 0.0034, 0.1804], ["Pb", "2i", 0.2305, 0.4896, 0.1768], ["Pb", "2i", 0.2297, 0.6136, 0.5327], ["Pb", "2i", 0.2476, 0.117, 0.5059], ["H", "2i", 0.1339, 0.7127, 0.8367], ["H", "2i", 0.4585, 0.8387, 0.788], ["S", "2i", 0.2956, 0.2329, 0.8258], ["O", "2i", 0.041, 0.7446, 0.7692], ["O", "2i", 0.113, 0.8986, 0.414], ["O", "2i", 0.125, 0.3051, 0.7414], ["O", "2i", 0.1399, 0.4171, 0.407], ["O", "2i", 0.2639, 0.3135, 0.9453], ["O", "2i", 0.2785, 0.0262, 0.8693], ["O", "2i", 0.3998, 0.2025, 0.2475], ["O", "2i", 0.4901, 0.7092, 0.2617]], "relaxed_in": "r²SCAN+rVV10", "starting_structure": "a calculated one from the Materials Project"}, "ground_state": {"method": "r²SCAN+rVV10", "program": "dft", "energy_above_hull_meV_per_atom": 0, "magnetic_order": "none"}, "run_times": {"this_property": ["HSE06 single point (30 atoms, 8 k-points): 13 s on 16 vCPUs (AMD EPYC).", "HSE06 DFPT permittivity and Born charges with their ground state (30 atoms, 8 k-points, further k-points of its own for the field's response): 3.7 min on 16 vCPUs (Intel Xeon).", "Together these used 63 vCPU-minutes."]}}